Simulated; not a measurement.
{"material": "amorphous SiO₂/largely crystalline HfO₂ with an oxide layer of 50% Lu and 50% Tl", "family": "dipole layers between amorphous silica and largely crystalline hafnia", "design": {"dopant": "Tl", "codopant": "Lu", "share": 50}, "added_cations_1e14_per_cm2": {"Lu": 3.63, "Tl": 3.63}, "method": "Learned potentials made this structure. NEP89 quenched the two films, and PET-MAD relaxed them, and then, with every mass set to 25 u, melted the middle of the stack at 5000 K, held it at 3200 K for 4.5 ps, cooled it to 1400 K in 9 ps and then to 100 K, and relaxed it. r²SCAN at 500 eV (PAW, Γ point, dipole correction) then relaxed it for up to 12 steps, towards 0.12 eV/Å. Atoms tagged 0 stayed where the potentials put them, and those tagged 2 moved as one body. The undoped stacks' and crystalline oxides' values were calculated beforehand in the DFT code, with the same PAW files. A threshold shift is the vacuum step of a blank, which is the same stack with a layer of HfO₂, less this stack's.", "check_against_measurements": "This method missed its check: for six elements, differences between mean shifts were 0.32 V off, where 0.25 was allowed and predicting no change gives 0.44. That supports a large change's direction, and not its size. The other quantities are unchecked. No measured shift was compared for Lu. No measured shift was compared for Tl.", "limits": "There is no silicon channel, gate metal or fixed charge, and the layer was put at the interface by hand. The potentials have no explicit long-range electrostatics. PET-MAD's energies favour large dipoles more than r²SCAN's do, so it probably exaggerates differences between layers. The slab's free faces can set its gap. The melt's height is fixed by an assumed volume for each oxide, which the added thickness mostly repeats.", "note": "This is one small glass. Its step scatters from glass to glass by 0.6 to 1.2 V, depending on the layer, so only the mean of many is a prediction. A state's shares are as the DFT code divides it among the atoms, and another division would give other shares.", "zero_of_the_shifts": "The blank only adds HfO₂ to HfO₂, which should shift nothing, yet its vacuum step lies 0.26 ± 0.05 V from that of the stack with no layer, for an unknown cause. So the zero of these shifts is unsure by about that much, and those from the blank were mostly more negative than the measured ones.", "threshold_shift_of_all_cells_V": {"mean": -0.734, "standard_error": 0.084, "cells": 125, "mean_from_the_stack_with_no_layer": -0.454}, "r2SCAN": {"vacuum_step_hafnia_less_silica_eV": -0.888, "slab_gap_eV": 3.638, "highest_filled_state_shares": {"O": 0.79, "Si": 0.0, "Hf": 0.03, "Lu": 0.01, "Tl": 0.16}, "lowest_empty_state_shares": {"O": 0.4, "Si": 0.02, "Hf": 0.08, "Lu": 0.05, "Tl": 0.45}, "threshold_shift_V": -0.737, "largest_force_left_eV_per_angstrom": 0.089, "dopants": {"Lu": {"effective_coordination_number": 4.51, "oxygen_bond_angstrom": 2.145, "share_of_its_oxygens_on_Si": 0.53, "share_of_its_oxygens_on_Hf": 0.47}, "Tl": {"effective_coordination_number": 4.19, "oxygen_bond_angstrom": 2.711, "share_of_its_oxygens_on_Si": 0.5, "share_of_its_oxygens_on_Hf": 0.5}}, "Si_O_Si_bridges": 44, "oxygens_on_one_Si": 8, "O_O_bonds": 0}, "structure_from_the_learned_potentials": {"cell_angstrom": [10.5, 10.5, 29.0], "elements": "O Si O O O O O O O O O O O Si Si Si O O Si Si O O O O Si Si O Si Si O Si O Si O O O O Si O Si Si O O O Si O O O O O Si O O O O O O O Si O Si O Si O O Si Si Si Si O O O O Hf O O O Hf O O O Hf O O Hf O O Hf Hf O O Hf O O O O Hf O O O O Hf Hf O Hf O Hf Hf O Hf O O O Hf O O Hf O O Hf O O O Hf Hf O Hf O O O O Hf Hf O O Hf O O O O O Hf O O Lu O Tl Lu Lu O O O Tl Lu Tl O O O Tl O", "tags": "1001100011101111001100100000111001101100011111010110100111100001110011001211212221112211222111111221212222212112122211212211211122122112211122211111111111111111", "positions_angstrom": [[8.043, 8.777, 12.414], [8.002, 7.991, 6.004], [7.133, 3.147, 7.374], [8.005, 6.46, 9.363], [1.261, 6.367, 10.416], [8.863, 3.274, 5.467], [6.727, 7.056, 5.617], [1.797, 2.548, 8.453], [10.064, 7.195, 12.186], [4.543, 5.669, 13.016], [2.063, 6.713, 12.872], [3.029, 1.208, 6.54], [0.023, 9.775, 11.992], [6.072, 2.245, 11.34], [10.323, 3.265, 11.912], [3.181, 6.037, 13.861], [7.755, 9.486, 5.342], [6.931, 1.698, 5.118], [4.909, 5.146, 11.51], [3.675, 0.717, 12.706], [6.109, 5.636, 7.75], [7.339, 0.576, 7.478], [10.289, 3.272, 10.279], [2.779, 5.827, 8.355], [5.842, 5.8, 6.163], [6.678, 1.872, 8.245], [9.803, 2.257, 7.922], [6.895, 0.259, 5.919], [4.626, 8.802, 9.336], [3.431, 7.068, 15.077], [0.814, 6.21, 11.955], [10.271, 7.116, 8.135], [10.006, 3.238, 6.604], [3.123, 1.659, 13.871], [5.749, 3.771, 11.702], [5.298, 10.439, 5.922], [5.866, 6.033, 10.575], [8.24, 1.931, 13.649], [10.113, 4.796, 7.05], [2.876, 5.554, 6.755], [8.895, 7.682, 8.793], [6.806, 2.06, 9.883], [8.932, 3.122, 12.737], [5.378, 9.58, 10.491], [9.428, 8.611, 11.651], [0.683, 1.938, 12.302], [8.03, 8.326, 7.588], [3.5, 5.154, 10.724], [1.516, 6.285, 6.17], [4.536, 9.994, 13.346], [0.914, 0.524, 11.502], [4.183, 9.732, 8.087], [9.167, 0.703, 14.072], [0.881, 2.665, 5.955], [4.234, 6.1, 6.032], [9.243, 8.655, 10.026], [3.427, 7.829, 9.923], [2.455, 0.136, 11.778], [2.77, 6.347, 9.849], [3.01, 3.944, 6.562], [10.464, 6.344, 6.711], [6.355, 4.455, 5.347], [4.367, 0.51, 7.125], [0.461, 4.682, 12.36], [0.546, 0.809, 9.937], [6.412, 6.448, 9.105], [2.219, 2.569, 6.874], [7.271, 3.165, 5.762], [0.361, 2.224, 9.16], [5.732, 7.83, 8.7], [9.401, 7.14, 5.705], [5.075, 1.674, 8.028], [2.408, 4.808, 14.626], [9.233, 10.076, 23.454], [3.966, 9.953, 20.16], [0.398, 2.386, 16.354], [5.733, 8.613, 22.061], [9.207, 5.937, 19.709], [2.233, 0.836, 21.874], [2.234, 3.361, 22.063], [7.484, 0.87, 23.83], [7.333, 8.57, 18.257], [5.52, 9.774, 18.193], [7.741, 9.468, 16.51], [7.482, 7.494, 22.351], [3.982, 6.12, 23.822], [2.432, 7.13, 18.251], [4.106, 3.161, 18.398], [2.234, 10.078, 23.456], [3.984, 8.928, 23.882], [9.231, 0.83, 21.871], [5.746, 0.608, 19.78], [7.478, 1.968, 20.277], [0.412, 1.99, 20.077], [1.853, 4.581, 17.751], [7.41, 7.239, 20.176], [7.486, 3.323, 18.744], [3.984, 0.87, 23.826], [2.234, 8.611, 22.064], [2.34, 9.676, 18.181], [5.734, 6.087, 21.869], [2.134, 5.753, 19.759], [3.983, 2.245, 22.355], [9.233, 3.356, 22.066], [5.733, 4.83, 23.451], [7.48, 3.68, 23.881], [3.982, 7.496, 22.353], [0.389, 3.189, 18.297], [7.482, 8.928, 23.878], [3.987, 8.541, 18.734], [4.067, 1.962, 20.188], [0.485, 3.677, 23.881], [7.494, 4.741, 20.144], [5.734, 10.079, 23.454], [9.235, 8.607, 22.063], [0.481, 6.118, 23.831], [9.36, 0.566, 19.712], [4.031, 7.214, 20.265], [9.237, 6.08, 21.87], [2.236, 0.599, 19.746], [2.228, 6.084, 21.872], [3.984, 3.68, 23.881], [8.975, 1.956, 18.178], [0.533, 8.533, 18.372], [0.483, 7.491, 22.356], [9.123, 7.447, 18.281], [5.754, 5.902, 19.729], [0.601, 7.803, 16.402], [0.484, 8.927, 23.882], [7.483, 6.121, 23.822], [5.842, 1.973, 18.278], [2.233, 4.828, 23.454], [7.482, 2.243, 22.356], [0.504, 7.222, 20.099], [3.887, 4.724, 19.716], [0.484, 2.242, 22.355], [5.733, 3.362, 22.06], [7.595, 9.984, 19.673], [2.302, 2.065, 18.325], [0.542, 9.92, 20.06], [5.736, 0.836, 21.874], [9.233, 4.828, 23.455], [0.481, 0.868, 23.826], [4.698, 1.439, 11.6], [9.152, 0.868, 16.238], [9.899, 10.119, 17.881], [5.5, 0.562, 15.882], [2.302, 2.821, 15.391], [1.952, 6.224, 16.397], [0.45, 4.681, 19.9], [9.133, 4.491, 18.166], [5.886, 4.487, 18.173], [6.037, 4.515, 15.508], [6.293, 9.842, 12.236], [1.962, 9.239, 14.649], [5.676, 7.274, 18.194], [7.05, 1.462, 12.463], [7.569, 2.374, 15.059], [8.786, 7.536, 15.254], [4.078, 3.132, 16.406]]}, "structure_after_r2SCAN": {"cell_angstrom": [10.5, 10.5, 29.0], "elements": "O Si O O O O O O O O O O O Si Si Si O O Si Si O O O O Si Si O Si Si O Si O Si O O O O Si O Si Si O O O Si O O O O O Si O O O O O O O Si O Si O Si O O Si Si Si Si O O O O Hf O O O Hf O O O Hf O O Hf O O Hf Hf O O Hf O O O O Hf O O O O Hf Hf O Hf O Hf Hf O Hf O O O Hf O O Hf O O Hf O O O Hf Hf O Hf O O O O Hf Hf O O Hf O O O O O Hf O O Lu O Tl Lu Lu O O O Tl Lu Tl O O O Tl O", "tags": "1001100011101111001100100000111001101100011111010110100111100001110011001211212221112211222111111221212222212112122211212211211122122112211122211111111111111111", "positions_angstrom": [[8.042, 8.856, 12.393], [8.002, 7.991, 6.004], [7.133, 3.147, 7.374], [8.014, 6.458, 9.351], [1.24, 6.437, 10.374], [8.863, 3.274, 5.467], [6.727, 7.056, 5.617], [1.797, 2.548, 8.453], [10.047, 7.249, 12.172], [4.626, 5.914, 12.925], [2.085, 6.876, 12.777], [3.029, 1.208, 6.54], [0.028, 9.823, 11.984], [6.058, 2.336, 11.289], [10.347, 3.38, 11.857], [3.259, 6.282, 13.746], [7.755, 9.486, 5.342], [6.931, 1.698, 5.118], [4.903, 5.232, 11.472], [3.664, 0.866, 12.585], [6.109, 5.636, 7.75], [7.339, 0.576, 7.478], [10.348, 3.391, 10.227], [2.779, 5.827, 8.355], [5.842, 5.8, 6.163], [6.678, 1.872, 8.245], [9.803, 2.257, 7.922], [6.895, 0.259, 5.919], [4.646, 8.812, 9.33], [3.507, 7.351, 14.925], [0.825, 6.306, 11.922], [10.271, 7.116, 8.135], [10.006, 3.238, 6.604], [3.179, 1.923, 13.674], [5.702, 3.844, 11.698], [5.298, 10.439, 5.922], [5.861, 6.077, 10.522], [8.245, 2.1, 13.555], [10.113, 4.796, 7.05], [2.876, 5.554, 6.755], [8.895, 7.682, 8.793], [6.832, 2.126, 9.862], [8.913, 3.268, 12.604], [5.394, 9.574, 10.498], [9.428, 8.668, 11.637], [0.657, 2.03, 12.267], [8.03, 8.326, 7.588], [3.473, 5.204, 10.733], [1.516, 6.285, 6.17], [4.488, 10.155, 13.285], [0.874, 0.602, 11.491], [4.183, 9.732, 8.087], [9.162, 0.858, 13.928], [0.881, 2.665, 5.955], [4.234, 6.1, 6.032], [9.238, 8.676, 10.012], [3.442, 7.848, 9.903], [2.434, 0.252, 11.7], [2.755, 6.384, 9.834], [3.01, 3.944, 6.562], [10.464, 6.344, 6.711], [6.355, 4.455, 5.347], [4.367, 0.51, 7.125], [0.512, 4.773, 12.348], [0.458, 0.863, 9.938], [6.426, 6.48, 9.072], [2.219, 2.569, 6.874], [7.271, 3.165, 5.762], [0.356, 2.273, 9.154], [5.749, 7.86, 8.661], [9.401, 7.14, 5.705], [5.075, 1.674, 8.028], [2.56, 5.024, 14.52], [9.409, 10.274, 23.251], [4.132, 10.155, 19.966], [0.521, 2.583, 16.176], [5.909, 8.811, 21.858], [9.372, 6.131, 19.516], [2.409, 1.034, 21.671], [2.41, 3.559, 21.86], [7.66, 1.068, 23.627], [7.492, 8.774, 18.083], [5.69, 9.977, 18.015], [7.91, 9.682, 16.351], [7.658, 7.692, 22.148], [4.158, 6.318, 23.619], [2.588, 7.34, 18.073], [4.291, 3.366, 18.21], [2.41, 10.276, 23.252], [4.16, 9.126, 23.679], [9.407, 1.028, 21.668], [5.923, 0.809, 19.586], [7.647, 2.174, 20.076], [0.598, 2.184, 19.871], [2.001, 4.775, 17.564], [7.572, 7.44, 19.971], [7.656, 3.531, 18.548], [4.16, 1.068, 23.623], [2.41, 8.809, 21.86], [2.508, 9.882, 17.98], [5.91, 6.285, 21.666], [2.294, 5.947, 19.575], [4.159, 2.443, 22.152], [9.409, 3.554, 21.863], [5.91, 5.027, 23.248], [7.656, 3.878, 23.678], [4.158, 7.694, 22.149], [0.544, 3.391, 18.116], [7.658, 9.126, 23.674], [4.154, 8.746, 18.547], [4.237, 2.161, 19.974], [0.661, 3.875, 23.678], [7.667, 4.943, 19.945], [5.91, 10.277, 23.251], [9.411, 8.805, 21.86], [0.657, 6.316, 23.628], [9.531, 0.77, 19.531], [4.211, 7.415, 20.063], [9.413, 6.278, 21.667], [2.409, 0.804, 19.537], [2.404, 6.282, 21.669], [4.16, 3.877, 23.677], [9.139, 2.162, 18.002], [0.69, 8.741, 18.219], [0.659, 7.689, 22.153], [9.293, 7.656, 18.111], [5.918, 6.109, 19.529], [0.721, 8.026, 16.242], [0.66, 9.125, 23.679], [7.659, 6.319, 23.619], [6.021, 2.169, 18.077], [2.409, 5.026, 23.251], [7.658, 2.441, 22.153], [0.677, 7.415, 19.912], [4.046, 4.928, 19.513], [0.66, 2.44, 22.152], [5.909, 3.56, 21.857], [7.772, 10.192, 19.481], [2.479, 2.262, 18.098], [0.716, 10.114, 19.887], [5.912, 1.034, 21.67], [9.41, 5.026, 23.251], [0.657, 1.066, 23.623], [4.699, 1.495, 11.442], [9.307, 1.067, 16.084], [10.087, 10.34, 17.709], [5.659, 0.808, 15.743], [2.448, 3.03, 15.28], [2.05, 6.439, 16.239], [0.616, 4.872, 19.724], [9.307, 4.703, 17.969], [6.049, 4.694, 17.986], [6.187, 4.737, 15.328], [6.286, 9.937, 12.249], [2.075, 9.554, 14.711], [5.844, 7.472, 17.989], [7.01, 1.6, 12.451], [7.666, 2.591, 14.987], [8.896, 7.703, 15.162], [4.274, 3.336, 16.218]]}, "run_times": ["melt and quench of 2 cells with the learned potential PET-MAD, 64 runs (160 atoms): 1,968 to 5,215 s each on 4 vCPUs (AMD EPYC, Intel Xeon).", "r²SCAN relaxation, 125 runs (160 atoms): 128 to 1,288 s each on 16 vCPUs (AMD EPYC, Intel Xeon).", "HSE06 single point, 4 runs (160 atoms): 514 to 918 s each on 16 vCPUs (AMD EPYC, Intel Xeon)."]}